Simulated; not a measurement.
{"series": "Loss of Cl from SbClZ2 as a radical, in the gas", "what_changes": "the ligand Z, which stays", "about": "These values are gathered from the members' own records, and the series may have further members that aren't given here. A pair of members is compared in the methods that have both. The methods disagree on it if two put it in opposite orders, each by more than any stated margin, and it's otherwise too close to tell if one is within that margin. Signs are counted likewise. A percentage is null where the mean size is within the margin. Agreement between methods doesn't show that they're right.", "quantities": [{"quantity": "the reaction's enthalpy at 298 K, in kJ/mol", "methods_and_checks": ["Single points, in Gaussian bases, on PBE0-D3(BJ) structures, with shared vibrational and spin–orbit terms. CCSD(T) is in a triple-zeta basis, with MP2's correction to quadruple zeta. A member may never have been made. The check that follows covers only the members that are marked as within it. On 36 measured main-group bond enthalpies (nearly all to H, halogens or alkyls, and none of them to Ga or In), ωB97M-V is off by a mean of 10 kJ/mol (3.1%), and passes the marks that were set beforehand."], "members": [{"member": "SbH2Cl (Z = H)", "note": "It's within the check.", "ωB97M-V": 316.2, "PBE0-D3(BJ)": 317.3, "r²SCAN-D4": 315.7, "ωB97M(2)": 315.3, "CCSD(T)": 307.1}, {"member": "SbMe2Cl (Z = Me)", "note": "It's within the check.", "ωB97M-V": 348.1, "PBE0-D3(BJ)": 347.1, "r²SCAN-D4": 347.3, "ωB97M(2)": 347.8, "CCSD(T)": 339.2}], "agreement": {"margin": 4.0, "all methods": {"on_each_member's_sign": {"agree": 2, "disagree": 0}, "on_each_pair's_order": {"agree": 1, "disagree": 0}}, "PBE0-D3(BJ) against ωB97M-V": {"on_each_member's_sign": {"agree": 2, "disagree": 0}, "on_each_pair's_order": {"agree": 1, "disagree": 0}, "mean_difference": 0.05, "mean_absolute_difference_as_percent_of_the_mean_size": 0.3, "mean_absolute_difference_in_changes_between_members_as_percent_of_their_mean_size": 6.6}, "r²SCAN-D4 against ωB97M-V": {"on_each_member's_sign": {"agree": 2, "disagree": 0}, "on_each_pair's_order": {"agree": 1, "disagree": 0}, "mean_difference": -0.65, "mean_absolute_difference_as_percent_of_the_mean_size": 0.2, "mean_absolute_difference_in_changes_between_members_as_percent_of_their_mean_size": 0.9}, "ωB97M(2) against ωB97M-V": {"on_each_member's_sign": {"agree": 2, "disagree": 0}, "on_each_pair's_order": {"agree": 1, "disagree": 0}, "mean_difference": -0.6, "mean_absolute_difference_as_percent_of_the_mean_size": 0.2, "mean_absolute_difference_in_changes_between_members_as_percent_of_their_mean_size": 1.9}, "CCSD(T) against ωB97M-V": {"on_each_member's_sign": {"agree": 2, "disagree": 0}, "on_each_pair's_order": {"agree": 1, "disagree": 0}, "mean_difference": -9.0, "mean_absolute_difference_as_percent_of_the_mean_size": 2.7, "mean_absolute_difference_in_changes_between_members_as_percent_of_their_mean_size": 0.6}}}, {"quantity": "the length of the bond that breaks, in Å", "methods_and_checks": ["Relaxed in PBE0-D3(BJ), in the DFT code. On 33 measured gas-phase bond lengths, PBE0-D3(BJ) is off by a mean of 0.009 Å (0.5%), and passes the marks that were set beforehand."], "members": [{"member": "SbH2Cl (Z = H)", "PBE0-D3(BJ)": 2.357}, {"member": "SbMe2Cl (Z = Me)", "PBE0-D3(BJ)": 2.37}]}]}